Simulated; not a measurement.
{"formula": "Sr2Au3Sb", "space_group": "Fmmm", "property": "electric field gradients and quadrupole couplings", "method": {"name": "r²SCAN", "program": "dft", "known_error": "These runs use's own PAW data, which differ from the ground state's."}, "notes": ["The gradients are for atoms at rest. Vzz is the tensor's principal value of largest size. A coupling is the size of eQVzz/h, for the isotope's tabulated quadrupole moment Q (Stone, IAEA, INDC(NDS)-0833, 2021). A site's number counts its element's sites in the structure's order.", "Spin–orbit coupling is left out, which can move the gradients at and beside Au and Sb. In our tests it moved some heavy elements' by next to nothing, and Bi's in Bi₂Se₃ by over half."], "caution": "Some of these results are doubtful; see the notes after them.", "structure": {"cell": {"a": 8.211, "b": 9.533, "c": 16.496}, "sites": [["Sr", "8f", 0.25, 0.25, 0.25], ["Sr", "8g", 0.2352, 0, 0], ["Au", "8i", 0, 0, 0.1676], ["Au", "16m", 0, 0.2492, 0.0833], ["Sb", "8i", 0, 0, 0.336]], "relaxed_in": "r²SCAN", "starting_structure": "a calculated one from the Alexandria database"}, "values": {"sites": {"Sr1": {"Vzz_1e21_V_per_m2": 1.34, "asymmetry": 0.54, "isotope": "87Sr", "quadrupole_coupling_size_MHz": 9.89, "highest_NQR_line_MHz": 1.61}, "Sr2": {"Vzz_1e21_V_per_m2": 2.45, "asymmetry": 0.3, "isotope": "87Sr", "quadrupole_coupling_size_MHz": 18.0, "highest_NQR_line_MHz": 2.98}, "Au1": {"Vzz_1e21_V_per_m2": 33.6, "asymmetry": 0.38, "Vzz_axis": "along a", "isotope": "197Au", "quadrupole_coupling_size_MHz": 445, "highest_NQR_line_MHz": 228}, "Au2": {"Vzz_1e21_V_per_m2": 39.1, "asymmetry": 0.38, "Vzz_axis": "along a", "isotope": "197Au", "quadrupole_coupling_size_MHz": 517, "highest_NQR_line_MHz": 265}, "Sb": {"Vzz_1e21_V_per_m2": -17.8, "asymmetry": 0.03, "isotope": "121Sb", "quadrupole_coupling_size_MHz": 234, "highest_NQR_line_MHz": 70.0}}}, "ground_state": {"method": "r²SCAN", "program": "dft", "energy_above_hull_meV_per_atom": 43, "magnetic_order": "none"}, "notes_on_the_results": {"notes": ["By Löwdin's projections in the DFT code, Au1's d orbitals hold 9.72 electrons, and dxy + dx²−y² − (dxz + dyz)/2 − dz² is −0.04, with z along the axis of Vzz; Au2's d orbitals hold 9.72 electrons, and dxy + dx²−y² − (dxz + dyz)/2 − dz² is −0.04, with z along the axis of Vzz. These counts move charge from anions to cations, so they compare only between sites with like neighbours, and to about 0.03 electron. A positive imbalance makes Vzz more positive, but uneven p orbitals, which aren't counted, often outweigh it.", "The gradient at Au1 and Au2 is less sure than the known error says. Those of linear gold(I) were 11 to 38% too small, and those of square-planar gold(III) up to 1.9 mm/s off, most of all where the measured one is near zero.", "At Sr1, Sr2 and Sb, a coarser mesh of k-points may change the gradient by up to a quarter, or by 0.04 × 10²¹ V/m² where it is small."]}, "run_times": {"this_property": ["r²SCAN single point with electric field gradients (12 atoms, 600 k-points): 91 s on 4 vCPUs (Intel Xeon).", "r²SCAN single point with electric field gradients on a coarser k-mesh as a check (12 atoms, 252 k-points): 87 s on 4 vCPUs (Intel Xeon).", "r²SCAN single point (12 atoms, 252 k-points): 37 s on 4 vCPUs (AMD EPYC).", "Together these used 14 vCPU-minutes."]}}